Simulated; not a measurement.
{"step": "HCHO* → CH2* + O*", "covered_by": "(MeCp)*, 3 in the cell, or 1.9 a nm²", "abbreviations": {"MeCp": "methylcyclopentadienyl, C6H7"}, "face": "Rh(111)", "about": "Part of a network of reactions for the thermal atomic layer deposition of Rh on itself. The slab was cut from the crystal at rev-vdW-DF2's lattice (a = 3.811 Å), and is 6.6 Å thick, with its lowest 50% of atoms held. In rev-vdW-DF2's tests of this slab with Cl, CO and an adatom, a finer k-mesh than the energies' moved an energy of adsorption by up to 0.01 eV (0.6%), a wider cell (where the site was the same) by 0.04 eV (2.1%), and more held layers by 0.06 eV (3.0%), where the percentages are of those energies' mean size. The clean slab has no moment in rev-vdW-DF2, but r²SCAN+rVV10 has a magnetic state that is 3 meV an atom lower, which isn't used.", "method": "Plane-wave PAW DFT in our DFT code. rev-vdW-DF2 made the structures and vibrations, from starts that learned potentials proposed, and r²SCAN+rVV10, optB88-vdW and RPBE are single points on those structures. optB88-vdW is close kin to rev-vdW-DF2, so their agreement shows little. RPBE has no dispersion, so it binds large fragments too weakly, to the slab and to each other. A star marks what is adsorbed. Energies are electronic, with no zero-point energy unless they say so. PET-MAD ran with D3 dispersion. The slab is Rh100, with its lowest 50 atoms held, in a cell of 1.57 nm² by 25 Å, with a dipole correction. Its k-mesh is 2×2 shifted for structures and 3×3 for energies, which are extrapolated from a Gaussian smearing of 0.2 eV. Each energy had a search for lower electronic states. rev-vdW-DF2's also tested for a magnet, and the other methods have spin only where it found one. In a bond or a structure the slab's atoms are marked (s) and the layer's (l), and z is from the slab's highest atom under the layer alone. Atoms count as bonded within 1.22 times the sum of their covalent radii plus 0.1 Å, and hollows of different stacking aren't told apart. Wavenumbers are with the slab held still, so by the reduced mass the stretch of a bond to one of its atoms is too low, by up to about half where that atom is much the lighter. The layer is held still too, so the stretch of a heavy atom's bond to one of its light atoms can be several times too low. The layer's copies are spectators, and whatever the equation names is added to them. Every structure has that same count, which stay whole on the slab but are arranged anew, and its energy is taken against the layer alone, as its own search arranged it, which needn't be the lowest way. What is added can squeeze the spectators into the rest of a small cell, which can cost more than on a wide face at this coverage. Only a metal atom that is added, bare or in a complex, may bond to spectators, and not if one of its ligands is their like. Any other bond to one counts as another species, and so as another step. Whether such a layer would form, or last at a process's temperature, isn't tested here. Each reactant and product is at its lowest found, in a cell of its own with the whole layer.", "the_layer_alone_in_rev-vdW-DF2": {"copies_by_their_bonds": {"C to 1 Rh (×5)": 3}}, "search": "The learned potential PET-MAD began 18 scans and 40 guesses with the bonds half made, tried tops in 112 further arrangements of the spectators, and refined the lowest. DFT tried 3 of its lowest paths, and a lower one may exist. Moves between sites, of the spectators too, are taken to be faster than the step.", "known_errors": ["Against 15 barriers of small molecules on Ru, Rh, Ir and NiAl, derived from measurements (three are those of functionals that match molecular beams, one of them RPBE), the mean absolute error was 0.41 eV (46% of the mean size) in rev-vdW-DF2, 0.50 (55%) in r²SCAN+rVV10, 0.35 (39%) in optB88-vdW and 0.16 (18%) in RPBE. On average rev-vdW-DF2 put the 7 from the gas 0.56 eV (77%) too low, the 5 splittings on the surface 0.29 eV (31%) too low and the 3 recombinations 0.28 eV (22%) too high. In rev-vdW-DF2, 29 differences between them of over 0.2 eV (0.87 on average) were 58% off, and 86% had the right sign. So rev-vdW-DF2 missed our pass mark (0.2 eV and 25%, with differences under 50% off and 85% right in sign). RPBE met it. Trends between faces are barely tested. No measured case had a halogen, a precursor or a large ligand, or was on Mo or a silicide.", "That check is of clean faces. Among spectators only two values were checked, water's binding among O on Ru and CO's barrier to burning among O on Rh (with 0.44 of a layer, against the measured 0.5), and the mean absolute error was 0.18 eV (20% of the mean size) in rev-vdW-DF2, 0.33 (37%) in r²SCAN+rVV10, 0.18 (21%) in optB88-vdW and 0.27 (30%) in RPBE. These are too few for a pass.", "A lower arrangement may exist. A fragment that is no step's reactant has seldom had such a start.", "Of 161 random states and tops on covered faces, a search twice as long from another seed found one lower by over 0.1 eV for 29 (18%), by 1.12 eV at most, and only a higher one for 25. It found one for 1 of the 2 that had none.", "In 14 random cases with no spin in the narrower cells, VASP's r²SCAN+rVV10 gave the saddles' heights over their two ends within 0.008 eV of this program's on average (1.0% of their mean size), and 0.04 eV at worst."], "outcome": "The top is a saddle that was converged on DFT's forces, with a negative curvature along its mode. DFT relaxations from its two sides gave the structures before and after it. Those could stop at 0.05 eV/Å, so either may be a shelf and no true minimum.", "top_above_the_reactants_eV": {"covered": {"rev-vdW-DF2": 1.05, "r²SCAN+rVV10": 1.1, "optB88-vdW": 1.03, "RPBE": 1.09, "range": "0.07 eV, 7% of their mean size (0.07 eV without RPBE)"}, "clean": {"rev-vdW-DF2": 1.1, "r²SCAN+rVV10": 1.14, "optB88-vdW": 1.08, "RPBE": 1.13}}, "top_above_the_free_molecule_eV": {"covered": {"rev-vdW-DF2": -0.04, "r²SCAN+rVV10": -0.22, "optB88-vdW": -0.08, "RPBE": 0.78, "range": "1.00 eV, 357% of their mean size (0.18 eV without RPBE)", "signs": "differ, but only by RPBE's"}, "clean": {"rev-vdW-DF2": -0.03, "r²SCAN+rVV10": -0.25, "optB88-vdW": -0.03, "RPBE": 0.78}}, "top_above_the_products_eV": {"covered": {"rev-vdW-DF2": 1.32, "r²SCAN+rVV10": 1.43, "optB88-vdW": 1.19, "RPBE": 1.32, "range": "0.24 eV, 18% of their mean size (0.24 eV without RPBE)"}, "clean": {"rev-vdW-DF2": 1.43, "r²SCAN+rVV10": 1.58, "optB88-vdW": 1.32, "RPBE": 1.35}}, "reaction_energy_eV": {"covered": {"rev-vdW-DF2": -0.27, "r²SCAN+rVV10": -0.33, "optB88-vdW": -0.16, "RPBE": -0.23, "range": "0.17 eV, 69% of their mean size (0.17 eV without RPBE)", "signs": "agree"}, "clean": {"rev-vdW-DF2": -0.33, "r²SCAN+rVV10": -0.43, "optB88-vdW": -0.24, "RPBE": -0.23}}, "rise_of_the_top_from_the_clean_face_eV": {"rev-vdW-DF2": -0.01, "r²SCAN+rVV10": 0.03, "optB88-vdW": -0.05, "RPBE": -0.01, "range": "0.08 eV, of values near zero (0.08 eV without RPBE)", "signs": "too near zero to tell"}, "rates": {"about": "By transition-state theory, at kT/h over the highest in free energy of the top and the two sides, with no tunnelling, diffusion or count of equivalent paths. Where two fragments meet, a constant is per site, and is to be multiplied by both coverages. The adsorbate's atoms vibrate harmonically on a rigid slab, with imaginary modes and those under 50 cm⁻¹ raised to that, which understates the entropy of what is loosely bound. They leave out the layer's own vibrations and the entropy of its arrangements.", "°C": [200, 300, 400], "forward": {"rev-vdW-DF2_zero_point_change_to_the_top_eV": -0.08, "rev-vdW-DF2_prefactor_over_the_top_at_300_°C_per_s": "1.1e+13", "log10_rate_constant_per_s": {"rev-vdW-DF2": [2.6, 4.5, 5.8], "r²SCAN+rVV10": [2.0, 4.0, 5.4], "optB88-vdW": [2.8, 4.6, 6.0], "RPBE": [2.2, 4.2, 5.5], "range": [0.8, 0.6, 0.6], "range_without_RPBE": [0.8, 0.6, 0.6]}}, "backward": {"rev-vdW-DF2_zero_point_change_to_the_top_eV": 0.05, "rev-vdW-DF2_prefactor_over_the_top_at_300_°C_per_s": "1.2e+13", "log10_rate_constant_per_s": {"rev-vdW-DF2": [-1.6, 1.0, 2.8], "r²SCAN+rVV10": [-2.8, 0.0, 2.0], "optB88-vdW": [-0.2, 2.1, 3.8], "RPBE": [-1.5, 1.0, 2.9], "range": [2.6, 2.1, 1.8], "range_without_RPBE": [2.6, 2.1, 1.8]}}, "from_the_gas": {"about": "Of an ideal gas that is trapped at every collision, and then either leaves or takes this step, on 15 sites a nm². It assumes a free way to where the path begins, which may be a ready hole in the layer, so the real chance may be orders of magnitude lower.", "collisions_per_site_and_s_at_10_Pa": [15000.0, 13000.0, 12000.0], "log10_chance_per_collision_if_the_way_in_is_free": {"rev-vdW-DF2": [-3.8, -3.8, -3.7], "r²SCAN+rVV10": [-1.8, -2.2, -2.3], "optB88-vdW": [-3.4, -3.4, -3.4], "RPBE": [-12.5, -10.9, -9.8], "range": [10.7, 8.7, 7.5], "range_without_RPBE": [2.0, 1.6, 1.4]}}}, "in_rev-vdW-DF2": {"apart": {"HCHO*": "C to 1 Rh; O to 2 Rh", "CH2*": "C to 3 Rh; H to 1 Rh", "O*": "O to 3 Rh"}, "along_the_path": {"before": {"eV_against_the_top_on_the_structures_mesh": -1.05, "parting_C1–O4_Å": 1.39, "bonded": "C to 1 Rh; O to 2 Rh"}, "top": {"eV_against_the_top_on_the_structures_mesh": 0.0, "parting_C1–O4_Å": 2.08, "bonded": "C to 1 Rh; O to 2 Rh"}, "after": {"eV_against_the_top_on_the_structures_mesh": -1.18, "parting_C1–O4_Å": 2.78, "bonded": "C to 3 Rh; H to 1 Rh; O to 3 Rh"}}, "at_the_top": {"bonds_to_the_slab_Å": {"C1–Rh(s)": [1.91], "O4–Rh(s)": [2.02, 2.02]}, "own_bonds_Å": {"C1–H2": 1.1, "C1–H3": 1.1}, "bader_charge_e": -0.76, "bader_charges_e": {"C1": -0.07, "H2": 0.04, "H3": 0.04, "O4": -0.77}, "work_function_eV": {"the_layer_alone": 3.85, "with_it": 3.84}, "wavenumbers_cm-1": "407i 149 173 308 462 581 589 658 901 1308 2948 3040", "to_the_nearest_spectators_Å": ["C1–H(l) 3.03", "H3–H(l) 3.10", "O4–C(l) 3.64"], "structure_Å": "C1 0.00 0.00 1.76; H2 -0.92 -0.09 2.36; H3 0.93 -0.11 2.34; O4 -0.04 -2.02 1.27; Rh(s) -0.03 0.72 -0.01; Rh(s) -1.40 -1.61 -0.17; Rh(s) 1.32 -1.63 -0.18; H(l) -1.03 2.76 2.43; H(l) 3.55 -1.77 2.42; C(l) -2.69 -4.45 1.89"}}, "notes": ["Some of the clean face's values are from a cell of another width."], "doubts": ["The barrier to getting through the layer from the gas has no estimate here, and may be what limits this step."], "run_times": ["a search for a fragment's layers with the learned potential PET-MAD (191 atoms): 3,828 s on 16 vCPUs (AMD EPYC).", "anneals by molecular dynamics, and relaxations with a learned potential, and not DFT (139 atoms): 109 s on one shared H100.", "relaxations with a learned potential, and not DFT (139 atoms): 2 s on one shared H100.", "rev-vdW-DF2 relaxation of a slab in our DFT code, 4 runs (139 atoms): 261 to 433 s each on 16 vCPUs (AMD EPYC).", "a run of our DFT code that needed more memory (139 atoms): 1,418 s on 16 vCPUs (AMD EPYC).", "rev-vdW-DF2 single point on a slab in our DFT code, with a search for lower electronic states (139 atoms): 635 s on 32 vCPUs (AMD EPYC).", "a search for a fragment's poses with the learned potential PET-MAD (104 atoms): 152 s on 16 vCPUs (Intel Xeon).", "a search for a step's saddles with the learned potential PET-MAD, 2 runs (104 to 143 atoms): 1,740 to 2,021 s each on 16 vCPUs (AMD EPYC).", "a search for a fragment's poses among spectators with the learned potential PET-MAD (143 atoms): 602 s on 16 vCPUs (AMD EPYC).", "rev-vdW-DF2 search for a saddle and its ends in our DFT code, with the learned potential PET-MAD choosing the steps (143 atoms): 2,524 s on 16 vCPUs (Intel Xeon).", "rev-vdW-DF2 single point on a slab in our DFT code, with a search for lower electronic states, 3 runs (139 to 143 atoms): 92 to 1,276 s each on 16 vCPUs (AMD EPYC, Intel Xeon).", "r²SCAN+rVV10 single point on a slab in our DFT code, with a search for lower electronic states, 2 runs (139 to 143 atoms): 1,041 to 1,262 s each on 16 vCPUs (Intel Xeon).", "optB88-vdW single point on a slab in our DFT code, with a search for lower electronic states, 2 runs (139 to 143 atoms): 176 to 456 s each on 16 vCPUs (AMD EPYC, Intel Xeon).", "RPBE single point on a slab in our DFT code, with a search for lower electronic states, 2 runs (139 to 143 atoms): 117 to 140 s each on 16 vCPUs (AMD EPYC, Intel Xeon).", "rev-vdW-DF2 force constants of an adsorbate by finite differences in our DFT code (143 atoms): 725 s on 16 vCPUs (AMD EPYC)."]}